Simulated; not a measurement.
{"formula": "YCuO2", "space_group": "P6_3/mmc", "property": "point defect", "of": {"defect": "Mg on Cu's site"}, "method": {"name": "r²SCAN supercell at one k-point, searched from several starting structures in PBEsol, relaxed in VASP, given its energies by single points in our DFT code, corrected for its size, and set against HSE06's band edges", "program": "VASP 6.6.1 for the supercells' structures, with our DFT code for their energies, our DFT code for the band edges and the permittivity, and pydefect 0.10.1 for the correction", "known_error": "Twenty donors' levels were 0.15 eV from measured ones on average, but the seven deeper than 0.1 eV were 0.4 off and the worst 1.4; formation energies were 0.5 eV off for Schottky and Frenkel pairs, nearly all in halides, and a like calculation of neutral oxygen vacancies was 0.8 eV off. All those tests but the oxygen vacancies' had VASP's energies for the supercells, and not our DFT code's. The cells weren't relaxed again in our DFT code, which would usually change the energies only slightly. A capture's relaxation and emission peak are more sensitive to that."}, "notes": ["Charges from +1 to −3 were calculated, in a supercell of 72 atoms whose images lie 10.6 Å apart. There, at one mean-value k-point, away from Γ, VASP relaxed 13 defect structures with PBEsol, and then, with r²SCAN, the best at each charge that the defect held. A relaxation stops, often at its first step in the second functional, once it is predicted to gain under 4 meV more in the first or 8 meV in the second, and that gain is counted. One that runs out of steps may have up to 50 meV left. The size correction (after Kumagai and Oba) uses a static permittivity of 7.7 to 11.6 by axis.", "O₂ is taken as no richer than at 1000 K and 1 bar, and all else is at 0 K.", "The remaining notes are on the crystal's structure and ground state.", "r²SCAN binds monovalent Cu in oxides too weakly against divalent Cu and the metal, by about 0.1 eV for each Cu atom in our test against measurement. So it makes Cu₂O unstable against CuO and Cu, though the real one is stable.", "r²SCAN puts Cu's and Ag's filled d levels too high, so such a compound's gap is typically 0.8 to 1.5 eV too narrow, and can close."], "caution": "Some of these results are doubtful; see the notes after them.", "values": {"host_band_gap_eV": 3.95, "stable_charges": [1, 0, -1, -3], "transition_levels": [{"charges": "+1/0", "above_valence_band_eV": 2.54, "below_conduction_band_eV": 1.41}, {"charges": "0/-1", "above_valence_band_eV": 2.61, "below_conduction_band_eV": 1.34}, {"charges": "-1/-3", "above_valence_band_eV": 3.42, "below_conduction_band_eV": 0.52}], "formation_energy_with_fermi_level_at_valence_band_top_eV": {"+1": 0.97, "0": 3.52, "-1": 6.12, "-2": 9.75, "-3": 12.97}, "formation_energy_with_fermi_level_in_mid_gap_eV": 2.95, "growth_for_these_energies": {"favours_the_defect": "most", "chemical_potentials_from_elements_at_0_K_eV": {"Mg": -4.4, "Cu": 0.0}, "in_equilibrium_with": ["the phases into which the crystal would decompose, in its place", "elemental Cu", "solid Y₂O₃ from the Materials Project", "solid MgO from the Materials Project"]}, "unpaired_electrons": {"+1": 0, "0": 1, "-1": 0, "-3": 0}, "capture_of_a_carrier": {"charge_before": 0, "captures": "hole", "zero_phonon_line_eV": 2.54, "relaxation_energy_eV": 0.76, "mean_phonon_energy_meV": 54, "huang_rhys_factor": null, "classical_barrier_to_nonradiative_capture_eV": 1.03, "emission_peak_if_radiative_eV": 1.78, "emission_width_at_300_K_eV": 0.54}}, "structure": {"cell": {"a": 3.533, "c": 11.329}, "sites": [["Y", "2a", 0, 0, 0], ["Cu", "2c", "1/3", "2/3", 0.25], ["O", "4f", "1/3", "2/3", 0.0904]], "relaxed_in": "r²SCAN", "starting_structure": "a calculated one from the Materials Project"}, "ground_state": {"method": "r²SCAN", "program": "our DFT code", "energy_above_hull_meV_per_atom": 20, "magnetic_order": "none"}, "notes_on_the_results": {"notes": ["Aligned by the mean electrostatic potential, HSE06's valence-band top lies 0.72 eV below r²SCAN's, and its conduction-band bottom 0.22 eV above r²SCAN's, whose gap is 3.00 eV with the supercell's settings. Unless it is said below, a deep level stays put while those edges move, so its depth changes by that edge's shift.", "The formation energies and levels are from single points in our DFT code with r²SCAN, at the same k-point, on the structures that VASP relaxed: the perfect cell's and the defect's at charges of +1, 0, −1, −2 and −3. The elements' energies are our DFT code's too, as the chemical potentials are. The structures, the spins, the orbitals that decide which states count and the relaxation that follows a capture are VASP's. So are r²SCAN's own gap and band edges above, and the energy by which the perfect crystal traps a carrier, which therefore compares only roughly with the energies here.", "The level (−1/−3) takes more than one electron at once (negative U), and there the charge −2 lies 0.20 eV higher.", "At a charge of +1, it has 2 O at 1.86 Å, where Cu had 2 O at 1.81 Å. At a charge of 0, with one unpaired electron and 47% of the atoms' spin on two Cu, it has 2 O at 1.90 Å, where Cu had 2 O at 1.81 Å, and lies 0.5 Å off the site. At a charge of −1, it has 2 O at 1.90 Å, where Cu had 2 O at 1.81 Å, and lies 0.4 Å off the site. At a charge of −3, it has 2 O at 1.95 Å, where Cu had 2 O at 1.81 Å, and lies 0.3 Å off the site, and 4 Cu atoms have moved 0.7 to 0.8 Å towards the defect's site.", "These energies put the crystal 20 meV per atom above its competing phases of other formulas, which is within the functional's error, so it is taken as level with them, which narrows the chemical potentials' range or fixes them.", "At a charge of 0 the defect can capture a hole from the valence-band top, which frees 2.54 eV. The atoms then move, by 4.8 amu^½ Å in mass-weighted distance, and give 0.76 eV to phonons, so the emission peaks at 1.78 eV. Of that relaxation, 0.21 eV is the correction for the cell's size, mostly for the ions' polarisation beyond it. The motion and its forces are only those within the cell. By the forces that set off that motion, the phonons' mean energy is 54 meV, and so the Huang–Rhys factor is 14. That makes the band 0.48 eV wide at half its height in the cold, and 0.54 eV at 300 K. The two states' parabolas cross 1.0 eV up, which is the classical barrier to capture without light. Any error in HSE06's gap passes into these energies. Stiff modes rule the phonons' mean energy, and far softer ones the atoms' motion, so that Huang–Rhys factor can't be trusted. The hole is taken from its band's edge, though by this method it first traps itself in this crystal, by 0.19 eV, which would lower the zero-phonon line by as much. In our tests in GaN, this method's emission peaks were 0.15 to 0.9 eV too low.", "By this method, the last electron at a charge of −3 is bound hardly more deeply, if at all, than one that traps itself in the perfect crystal, which gains perhaps 0.81 eV with its self-interaction avoided. So it may belong or pass to the host, and that charge may not be stable. The charge 0 is stable by only 0.03 eV, which is within this method's error, so it may not be stable at all. This Mg has its usual valence at a charge of +1, so at −3 the last electrons may be trapped on the host's atoms beside it. Only the nearest neighbours are listed, so longer bonds may be left out. HSE06 often makes so wide a gap too narrow, by a few tenths of an eV or, in the widest, by over 2 eV, so levels may lie further from one edge or both than is given, and one just inside the true gap may be missed. The edges' error also passes into the formation energies of charged states, and of those with a shallow or localised carrier."]}, "run_times": {"this_property": ["Our DFT code, r²SCAN single point, 7 runs: from 5 s (8 atoms, 98 k-points) to 54 s (72 atoms, 1 k-point, spin-polarised) on 4 vCPUs (Intel Xeon), summing to 4.1 min.", "Our DFT code, HSE06 single point with band energies (8 atoms, 98 k-points, bands at 2 k-points): 18 s on 16 vCPUs (AMD EPYC).", "Our DFT code, r²SCAN single point with band energies (8 atoms, 192 k-points, bands at 4 k-points): 6 s on 4 vCPUs (AMD EPYC).", "Our DFT code, r²SCAN DFPT Γ-point phonons, permittivity and Born charges with their ground state (8 atoms, 98 k-points, further k-points of its own for the field's response): 65 s on 4 vCPUs (Intel Xeon Platinum 8259CL).", "pydefect, finite-size charge corrections, 16 runs: 2 to 3 s each on 4 vCPUs (AMD EPYC), summing to 40 s.", "Its runs, timed or not, include those on the perfect crystal, and any on an element, but not those behind its hull of competing phases."]}}